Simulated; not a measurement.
{"property": "adsorption energy", "adsorbate": "N", "adsorbate_name": "nitrogen atom", "adsorbate_formula": "N", "surface": "bare TiN(111), ending in Ti", "series": ["Adsorption of single atoms on bare TiN(111), ending in Ti, changing the element", "Adsorption of NHx on bare TiN(111), ending in Ti, changing the number of H", "Adsorption of N on the bare close-packed faces of TiN, TaN and WC, changing the compound", "Adsorption of N on TiN(111), changing how the surface is ended"], "definition": "The energy of the slab with one adsorbate, less those of the relaxed clean slab and the free adsorbate, so that a negative one means binding. It has no zero-point, thermal or spin–orbit term.", "method": "Plane-wave PAW DFT, with a dipole correction and Gaussian smearing of 0.2 eV, extrapolated to none. r²SCAN+rVV10 relaxed the slabs at a cutoff of 570 eV with a shifted 2×2 mesh, and their energies are single points with a shifted 3×3 mesh. rev-vdW-DF2, vdW-DF2 and RPBE each relaxed the lowest structure and its references again, with no search of its own (so a looser form may be lower in it) and with the slab scaled to its own lattice, at 510 eV (570 for vdW-DF2). The free adsorbate is in a box, at Γ with 0.01 eV of smearing. The DFT code's cutoffs are the middle of a smooth edge, and its single points have its search for lower electronic states. Its runs with the adsorbate are spin-polarised, with a free moment.", "slab": "The slab was cut from the bulk crystal, with 7 atomic layers, of which 4 are Ti. The lowest 3 are held at the bulk's places. A held layer of O covers its back. Its cell has 48 Ti, 36 N and 12 O, and one adsorbate on one side, which is 1.08 per nm².", "search": "The learned potential PET-MAD with D3 and another learned potential proposed poses from 128 starts and 8 further moves. DFT took a few steps in 2 trials, and went on to relax 2. The search didn't look for reactions with the surface or for sites beneath it, which may lie lower. Starts were put in contact, so a barrier may lie between the gas and a structure here.", "known_errors": "Against 5 measured energies of small molecules on RuO₂, IrO₂ and TiN, r²SCAN+rVV10 failed our check. It missed them by 0.47 eV on average (41% of their mean), mostly binding too strongly. The other methods' errors in the energies were 31% in rev-vdW-DF2, 17% in vdW-DF2 and 36% in RPBE. Against the RPA on its own structures, on Cu, Ru, Mo and TiN, r²SCAN+rVV10 bound molecules more strongly by 0.42 eV on average (44%, in 38 cases), and atoms and radicals by 0.45 eV (12%, in 17). rev-vdW-DF2 did so by 21% and 13%. In 70 random cases, two searches that were at least as thorough as this one differed by over 0.05 eV in five (by up to 1.2 eV, or about 50%), and in a sixth only one of them found a minimum with the molecule whole. So a lower structure is missed in a few per cent or more. In 25 cases, 1.3 to 2 times the area moved the energy by 0.02 eV on average (1%), and 0.19 at most. On ten metallic faces two more held layers moved CO's and O's energies by 0.06 eV on average (2%), and by 0.13 at most.", "notes": ["This slab's lowest state is magnetic in r²SCAN+rVV10, and more weakly so in RPBE, which wasn't checked against a measurement.", "That magnetism lowers the clean slab by 0.7 eV in r²SCAN+rVV10, which is probably much exaggerated."], "adsorption_energy_eV": {"r²SCAN+rVV10": -7.66, "rev-vdW-DF2": -7.94, "vdW-DF2": -7.88, "RPBE": -7.36}, "the_same_from_half_of_N2_eV": {"r²SCAN+rVV10": -2.87, "rev-vdW-DF2": -2.78, "vdW-DF2": -2.76, "RPBE": -2.3}, "in_r²SCAN+rVV10": {"geometry": {"about": "A bond here is a distance within 0.4 Å of the sum of two covalent radii, or 0.3 Å with H.", "binding": "It is bonded to 3 Ti of the surface, in a hollow with no atom of the next layer beneath it.", "bonds_to_the_surface": {"adsorbate N to surface Ti (which had 3 N among its neighbours)": {"ang": [1.92, 1.92, 1.93], "bond_index_ICOBI": [0.92, 0.92, 0.91]}}, "height_of_its_lowest_N_over_the_outermost_Ti_ang": 1.1, "largest_move_in_the_slab_but_for_H_ang": {"Ti": 0.13}, "shortest_distance_to_its_periodic_images_ang": 10.35}, "parts_of_the_energy_eV": {"straining_the_slab": 0.27, "joining_the_two_in_those_shapes": -7.93}, "rVV10's_term_within_the_whole_eV": -0.09, "bader_charges_e": {"net_on_the_adsorbate's_atoms": -1.5, "at_its_closest_bonds_before_and_after": {"surface Ti (which had 3 N among its neighbours)": [1.04, 1.36]}}, "work_function_clean_and_covered_eV": [4.57, 4.62], "d_band_centre_of_the_clean_site_from_the_fermi_level_eV": {"Ti": 1.07}, "moments_muB": {"free_adsorbate": 3.0, "clean_slab": 9.29, "slab_with_the_adsorbate": 6.63, "of_which_on_the_adsorbate_by_hirshfeld": 0.01, "sum_of_the_slab's_atoms'_sizes_clean_and_covered": [11.3, 8.1]}, "vibrations": {"about": "Harmonic and unscaled. The slab is fixed but for atoms bonded to the adsorbate (unless 6.5 or more times as heavy as their partner), so some modes are partly the slab's. The zero-point change is with all of it fixed. The adsorbed list has only modes with over 12% of their kinetic energy on the adsorbate. Modes against the surface are rough, and those under 100 cm⁻¹ aren't listed.", "adsorbed_per_cm": [629], "change_of_zero_point_energy_on_adsorption_eV": 0.09}, "other_relaxed_structures": [{"binding": "It is bonded to 3 Ti of the surface, in a hollow with an atom of the next layer beneath it.", "closest_bonds": ["adsorbate N to surface Ti (which had 3 N among its neighbours), 1.94 Å", "adsorbate N to surface Ti (which had 3 N among its neighbours), 1.94 Å"], "energy_from_the_same_zero_eV": -6.98}], "structure": {"about": "In Å, from the slab's nearest atom, with z along the outward normal.", "cell_ang": [[10.347, 0.0, 0.0], [-5.174, 8.961, 0.0], [0.0, 0.0, 25.0]], "adsorbate": ["N -0.82 1.41 1.02"], "nearest_atoms_of_the_slab": ["Ti 0.00 0.00 0.00", "Ti -2.45 1.42 0.00", "Ti 0.00 2.83 0.00", "N 0.90 1.41 -1.22", "N -1.68 2.90 -1.22", "N -1.68 -0.08 -1.22", "Ti -0.82 1.41 -2.45", "Ti -2.55 -1.59 -0.12", "Ti 2.65 1.42 -0.12", "Ti -2.55 4.42 -0.12"]}}, "as_the_other_functionals_relaxed_it": {"rev-vdW-DF2": {"lattice_longer_by_percent": 0.1, "bond_from_its_N_to_Ti_ang": 1.93}, "vdW-DF2": {"lattice_longer_by_percent": 2.5, "bond_from_its_N_to_Ti_ang": 1.96}, "RPBE": {"lattice_longer_by_percent": 1.2, "bond_from_its_N_to_Ti_ang": 1.95}}, "orbital_levels_from_the_vacuum_eV": {"about": "An empty level within 1.2 eV of the vacuum is left out.", "r²SCAN+rVV10": {"free_adsorbate": {"highest_filled": -8.85, "lowest_empty": -3.11}}}, "runs_below": "They are those on the slab with its adsorbate, and any that ran out of memory. The references' had like inputs, and are left out with their warnings. The first steps were stopped after six on purpose, which the DFT code can call a failure.", "run_times": ["relaxations with a learned potential, and not DFT (97 atoms): 9 s on one shared H100.", "search for poses with the learned potential PET-MAD-S 1.6.0 and D3 (97 atoms): 298 s on 16 vCPUs (AMD EPYC).", "r²SCAN+rVV10 first steps from several poses in the DFT code (97 atoms): 940 s on 8 vCPUs (AMD EPYC).", "r²SCAN+rVV10 forces at displaced structures, for vibrations, in the DFT code (97 atoms): 6,811 s on 8 vCPUs (AMD EPYC).", "r²SCAN+rVV10 single point, 2 runs (97 atoms): 1,154 to 1,208 s each on 16 vCPUs (AMD EPYC).", "rev-vdW-DF2 relaxation (97 atoms): 249 s on 8 vCPUs (AMD EPYC).", "rev-vdW-DF2 single point (97 atoms): 582 s on 16 vCPUs (AMD EPYC).", "vdW-DF2 relaxation (97 atoms): 392 s on 8 vCPUs (AMD EPYC).", "vdW-DF2 single point (97 atoms): 728 s on 16 vCPUs (AMD EPYC).", "RPBE relaxation (97 atoms): 275 s on 8 vCPUs (AMD EPYC).", "RPBE single point (97 atoms): 513 s on 16 vCPUs (AMD EPYC)."]}